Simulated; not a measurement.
{"formula": "Ga7BN8", "space_group": "Cm", "property": "barrier to an ion's migration", "of": {"ion": "Ga", "charge": 3, "mechanism": "vacancy", "path": "the easiest that leads in all three directions"}, "method": {"name": "r²SCAN in a supercell, on paths from nudged elastic bands in the learned potential PET-MAD", "program": "The DFT code, with UPET 0.3.1 and ASE 3.30 for the paths"}, "notes": ["The barrier is the least energy, above the lowest form of one isolated vacancy, at which the hops that were found join into one network in three directions. The energy to make the vacancy, its binding to other defects, and zero-point motion are left out.", "The potential's own values come from structures that the learned potential PET-MAD relaxed and DFT didn't. The potential was trained on r²SCAN, and has no notion of charge.", "An element's sites are numbered in the order in which the structure lists them.", "Fixed settings of the search for hops, unless a run says otherwise: BFGS relaxes the defect's forms to 0.015 eV/Å or for 150 steps, whichever comes first. A band starts with 5 to 9 images between its ends, and has springs of 1 eV/Å² and the improved tangent. FIRE moves it to 0.3 eV/Å or for 25 steps, and then, with its top image climbing and looser limits for the others, to 0.04 eV/Å or for 80 steps. A band that passes a resting place is split there. A top image that hasn't settled is then moved on its own, by BFGS. A hop is given up if its ends relax to other places, if over 0.12 eV/Å is left on its top image, or if an atom jumps over 2.2 Å between images. In a larger cell BFGS relaxes each form and saddle to 0.01 eV/Å or for 110 steps, with a saddle kept from moving along its band. Any band still running 120 minutes into the search is stopped, and so is any relaxation at 180 minutes.", "Fixed settings of DFT's correction of a hop: it takes up to 10 quasi-Newton steps, which start from the potential's force constants and move no atom over 0.2 Å. They end once the next is predicted to change the energy by under 0.02 eV, or 0.06 after the last that is allowed, and that change is added. A saddle whose first forces reach 0.15 eV/Å (rms) is also tested by a step off it, if any step is left.", "The remaining notes are on the crystal's structure and ground state.", "The gap in r²SCAN is typically 20 to 30% too narrow, by our tests."], "caution": "Some of these results are doubtful; see the notes after them.", "values": {"barrier_in_all_three_directions_eV": 2.34, "hops_calculated_in_DFT": [{"between": "Ga4 and Ga1", "length_Å": 3.05, "direction": "along ⟨112⟩", "saddle_above_the_lowest_form_eV": 2.21}, {"between": "Ga2 and Ga1", "length_Å": 3.15, "direction": "in the ac plane", "saddle_above_the_lowest_form_eV": 2.29}, {"between": "Ga5 and Ga4", "length_Å": 3.14, "saddle_above_the_lowest_form_eV": 2.34}, {"between": "Ga2 and Ga4", "length_Å": 3.1, "saddle_above_the_lowest_form_eV": 2.44}, {"between": "Ga5 and Ga1", "length_Å": 3.06, "saddle_above_the_lowest_form_eV": 2.46}], "neighbours_of_the_moving_ion": {"at_the_limiting_saddle": "3 N at 1.77 to 2.01 Å and 2 Ga at 2.55 to 2.85 Å", "nearest_other_atom_there": "N at 2.70 Å", "nearest_N_there_had_they_not_moved": "1.47 to 2.15 Å", "nearest_N_when_it_is_on_its_lattice_site": "4 at 1.89 to 1.98 Å"}, "by_the_learned_potential_alone": {"barrier_in_all_three_directions_without_size_correction_eV": null, "energies_along_the_limiting_hop_without_size_correction_eV": [0.16, 0.89, 1.85, 2.26, 1.94, 1.31, 0.48], "limiting_hop_bows_by_Å": 0.5}}, "structure": {"cell": {"a": 10.127, "b": 6.215, "c": 7.377, "beta": 133.1}, "sites": [["Ga", "2a", 0, 0, 0], ["Ga", "2a", 0.0972, 0, 0.6761], ["Ga", "2a", 0.5184, 0, 0.0025], ["Ga", "4b", 0.2661, 0.2506, 0.5136], ["Ga", "4b", 0.3446, 0.2446, 0.1737], ["B", "2a", 0.5934, 0, 0.6744], ["N", "2a", 0.3287, 0, 0.0038], ["N", "2a", 0.4301, 0, 0.6711], ["N", "2a", 0.792, 0, 0.9683], ["N", "2a", 0.9101, 0, 0.6752], ["N", "4b", 0.0777, 0.2775, 0.5267], ["N", "4b", 0.1548, 0.2452, 0.1754]], "relaxed_in": "r²SCAN", "starting_structure": "an ordered model of a disordered alloy, made by putting other elements into a structure from the Materials Project or the Crystallography Open Database and relaxing it with the learned potential PET-OMat"}, "ground_state": {"method": "r²SCAN", "program": "dft", "energy_above_hull_meV_per_atom": 136, "magnetic_order": "none"}, "notes_on_the_results": {"notes": ["The supercell has 64 atoms and repeats every 9.6 Å, with the crystal's lattice held. The vacancy is made by removing Ga³⁺, against a uniform background charge, so no polaron goes with it. A real vacancy may take a lower charge than that.", "As the potential relaxes it in this supercell, without DFT, the vacancy is lowest at Ga5. It is 0.36 eV higher at Ga2, 0.48 eV higher at Ga4, 0.64 eV higher at Ga1 and 0.73 eV higher at Ga3.", "The path also needs 2 other kinds of hop, with lower saddles, which this calculation left to the potential.", "The barrier isn't corrected for the strain between the defect and its periodic copies, which is often worth 0.1 eV. The potential's correction, from a cell of 320 atoms (14.8 Å), wasn't applied, since its energies, on structures that it relaxed and DFT didn't, shift there against each other by up to 0.51 eV, which is more than strain would explain, so the cell's size may matter more than usual. By a sum over point charges, the charge's interaction with its copies makes the barrier too high by about 1.7 eV divided by the static permittivity, which wasn't calculated.", "On the potential's vacancy and saddle, r²SCAN found forces of 0.38 eV/Å (rms). Relaxing them in r²SCAN moved atoms by up to 0.10 Å. That took 2 steps for the vacancy and 2 steps for the saddle.", "The easiest path, which crosses the crystal along b, takes 1.78 eV, by a calculation that rests partly on structures which only the potential relaxed.", "The potential's own barrier has no value, since the vacancy's forms shift against each other by 0.19 eV between supercells of 64 and 320 atoms. Taken as they stand, its energies give 2.26 eV in this supercell.", "In the supercell the potential has 1.62 eV for the saddle that limits its own easiest path, and on the same structures, with no atom moved, a second potential, PET-OMat, has 1.43 eV.", "The search follows a limited number of forms and hops, and can miss a lower path. Of 31 candidate hops, 12 were followed to a saddle."]}, "run_times": {"this_property": ["The learned potential PET-MAD, relaxations and nudged elastic bands for a vacancy's hops (63 atoms, at least 12 paths, minima and saddles relaxed again with 319 atoms): 11 min on 16 vCPUs (Intel Xeon).", "The learned potential PET-MAD, finite-difference Hessian to precondition DFT's steps, 6 runs (63 atoms): 48 to 77 s each on 4 vCPUs (AMD EPYC), summing to 6.0 min.", "r²SCAN single point, 27 runs (63 atoms, 1 k-point, charged cell): 10 to 18 s each on 4 vCPUs, summing to 6.2 min.", "Together these used 3.7 vCPU-hours."]}}